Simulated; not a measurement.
{"formula": "Ca2LaRhO6", "space_group": "P2_1/c", "property": "orbital make-up of the electronic states", "method": {"name": "r²SCAN, with Löwdin's projections of the states", "program": "our DFT code", "known_error": "In our tests on 61 crystals, our DFT code and VASP agreed within 0.05 eV on a centre and 1 point on a share nine times in ten, but another choice of orbitals often changes a share by 10 to 60% of itself, and typically moves a centre by 0.1 eV, or by 0.3 for an early metal's d and 0.7 for a metal's p."}, "notes": ["Our DFT code projects the states on free atoms' orbitals, made orthogonal by Löwdin's method, and our own script averages over energy, so counts and shares are approximate.", "A shell's centre is the mean energy of the middle 80% of its filled states, over all its element's atoms, and its marks are the means around their 10% and 90% points. Its count includes its share of the bonds, so a formally empty shell has one too.", "What a shell has below the lowest energy that is counted, as in the 2s bands of N, O and F, is left out, so its count can be short.", "Energies are from the Fermi level, and states are counted down to −12 eV. A shell may have gaps between its marks, so its centre is a mean and needn't be a level. Weight in a distant band can pull a mark far out, and the centre too.", "Densities of states are of both spins, and are converged to about 5%, except beside narrow peaks and in dips. Those at the Fermi level are averaged over about 0.1 eV, so beside a steep edge they take in its tail.", "The rest of the states lies in shells that aren't named, such as most elements' outer s, or in no orbital, as between the atoms. Most metals' empty p shells aren't projected on, so their neighbours' counts and shares take in part of that weight.", "The empty d shell of Ca is projected on for the shares, and not for the counts.", "The d shells of Ca and La are wide enough to take in part of the neighbours' states, so their weight in the filled states and at the Fermi level can be too high.", "The f shell of La is empty in the free atom, so its count is mixed in from other states, and its weight in the filled states and at the Fermi level depends much on the projection.", "The remaining notes are on the crystal's structure and ground state.", "Without a U, r²SCAN can turn an insulating oxide or halide with moments into a metal.", "r²SCAN can give a metal moments that are too large, or that the real one lacks, and can choose the wrong order."], "caution": "The crystal's structure or ground state is in some doubt; see the notes after the results.", "structure": {"cell": {"a": 5.585, "b": 5.952, "c": 9.919, "beta": 124.6}, "sites": [["Ca", "4e", 0.2464, 0.0536, 0.7343], ["La", "2a", 0, 0, 0], ["Rh", "2d", 0.5, 0, 0.5], ["O", "4e", 0.1555, 0.0721, 0.2752], ["O", "4e", 0.2534, 0.6714, 0.0465], ["O", "4e", 0.4226, 0.2309, 0.0796]], "relaxed_in": "r²SCAN", "starting_structure": "a calculated one from the Alexandria database"}, "values": {"filled_shells": {"La 5d": {"electrons_per_atom": 1.3, "centre_eV": -3.19, "lower_mark_eV": -5.5, "upper_mark_eV": -1.5}, "La 4f": {"electrons_per_atom": 0.3, "centre_eV": -2.1, "lower_mark_eV": -4.4, "upper_mark_eV": -0.9}, "Rh 4d": {"electrons_per_atom": 6.6, "centre_eV": -4.25, "lower_mark_eV": -5.8, "upper_mark_eV": -0.5}, "O 2p": {"electrons_per_atom": 4.9, "centre_eV": -2.65, "lower_mark_eV": -5.1, "upper_mark_eV": -1.1}}, "states_at_the_fermi_level_per_eV_per_atom": 0.16, "mean_states_per_eV_per_atom_in_ranges_from_the_fermi_level": {"−1.5 to 0 eV": 0.51, "−0.3 to 0 eV": 0.29, "0 to 0.3 eV": 0.2, "0 to 1.5 eV": 0.13}, "shares_at_the_fermi_level_percent": {"Rh 4d": 50, "O 2p": 42, "La 5d": 2, "Ca 3d": 2, "La 4f": 1, "the rest": 3}, "states_at_the_fermi_level_per_eV_per_atom_of_its_element": {"Ca 3d": 0.017, "La 5d": 0.036, "La 4f": 0.014, "Rh 4d": 0.79, "O 2p": 0.11}}, "ground_state": {"method": "r²SCAN", "program": "our DFT code", "energy_above_hull_meV_per_atom": 109, "magnetic_order": "ferromagnetic"}, "notes_on_the_results": {"notes": ["Within 1.5 eV of the Fermi level the density of states, per eV and atom and averaged over about 0.1 eV, is highest (1.14) at the lower end of that range. Within 1.5 eV of the Fermi level it is lowest (0.000) at +1.45 eV.", "The remaining notes are on the crystal's structure and ground state.", "The gap depends on the magnetic order: on the k-points of the final runs in r²SCAN, an order with opposed spins at +5.9 meV per Rh has a gap of about 0.3 eV, where the given order has none.", "The ground state leaves out spin–orbit coupling, which is strong on Rh, and can change or remove the moments, and with them the order and any gap."]}, "run_times": {"this_property": ["Our DFT code, r²SCAN single point with density of states, 2 runs (20 atoms, 210 k-points, 1,056-point k-mesh for the density of states, spin-polarised): 1.9 to 2.2 min each on 16 vCPUs (AMD EPYC).", "Of these, the runs added for the analysis of the shells (methods run: r²SCAN) used 36 vCPU-minutes.", "Of these, the runs added for the analysis of the Fermi level (methods run: r²SCAN) used 31 vCPU-minutes.", "A calculation may also rest on runs that weren't added for it."]}}